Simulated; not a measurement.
{"formula": "Fe2As", "space_group": "P4/nmm", "property": "sound speeds, the Debye temperature, and rough estimates of the thermal conductivity", "method": {"name": "Christoffel's equation for sound, starting from the crystal as relaxed in revTPSS", "program": "VASP 6.6.1", "in_general": "The elastic constants, from strained cells in the ground state's own method, give the speeds and the Debye temperature. Cahill's model gives the conductivity of a glass, and Slack's formula a rough one for the crystal, with no scattering calculated and the anharmonicity guessed from Poisson's ratio. In our test on 51 measured crystals, with r²SCAN's elastic constants, Slack's was typically off by a factor of 2.6, either way. The ground state's own program gives the stresses. Our own scripts fit the elastic constants to them, and apply the published formulas."}, "values": {"longitudinal_sound_speed_of_a_polycrystal_in_km/s": null, "shear_sound_speed_of_a_polycrystal_in_km/s": null, "Debye_mean_of_the_sound_speeds_in_km/s": null, "highest_sound_speed_in_any_direction_in_km/s": null, "lowest_sound_speed_in_any_direction_in_km/s": null, "acoustic_impedance_of_a_polycrystal_in_MRayl": null, "Debye_temperature_from_the_elastic_constants_in_K": null, "least_lattice_thermal_conductivity_at_300_K_by_Cahill's_model_in_W/(m_K)": null, "lattice_thermal_conductivity_at_300_K_by_Slack's_formula_in_W/(m_K)": null}, "structure": {"origin_choice": 2, "cell": {"a": 3.513, "c": 5.955}, "sites": [["Fe", "2a", 0.75, 0.25, 0], ["Fe", "2c", 0.25, 0.25, 0.336], ["As", "2c", 0.25, 0.25, 0.7246]], "relaxed_in": "revTPSS", "starting_structure": "a measured one from the Crystallography Open Database"}, "notes_on_the_results": {"notes": ["Sound, from the elastic constants by VASP's revTPSS: not settled. A strained cell lies 2.5 meV per atom lower than it would if its stress were linear in the strain, so the stresses give no reliable elastic constants. That can happen where a strain lets an open shell's orbitals or spins settle into another state, or where the crystal is near an instability."]}, "run_times": {"this_calculation": ["The learned potential PET-OMat, finite-difference Hessian to precondition DFT's relaxation, 5 runs (12 atoms): 12 to 13 s each on 4 vCPUs (AMD EPYC), summing to 63 s.", "VASP, revTPSS relaxation in a fixed cell for the elastic constants, 5 runs (12 atoms, 1,280 k-points, spin-polarised): from 50 min (4 steps) to 3.7 h (5 steps) on 32 vCPUs (AMD EPYC), summing to 12 h.", "Together these used 387 vCPU-hours."]}}